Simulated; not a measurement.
{"formula": "KSrNbSe4", "space_group": "P2_1/m", "property": "effective masses", "method": {"name": "r²SCAN+rVV10 without spin–orbit coupling or phonons, as the bare bands' conductivity masses, averaged over each edge's carriers at 300 K", "program": "The DFT code and BoltzTraP2 26.3.1", "known_error": "In our tests against HSE06 with spin–orbit coupling, r²SCAN's mean masses were 8% off for the electrons of 12 semiconductors and 13% off for the holes of nine, which were mostly too light."}, "notes": ["A carrier's mass is the harmonic mean over directions.", "The distance to the next band is the least at one k-point, among the states within 0.1 eV of the edge.", "Coordinates of k are in the reciprocal axes of the conventional cell.", "The remaining notes are on the crystal's structure and ground state.", "The gap in r²SCAN+rVV10 is typically 20 to 30% too narrow, by our tests."], "structure": {"cell": {"a": 7.156, "b": 7.106, "c": 8.966, "beta": 107.79}, "sites": [["K", "2e", 0.2296, 0.25, 0.4329], ["Sr", "2e", 0.2707, 0.25, 0.9483], ["Nb", "2e", 0.7132, 0.25, 0.8065], ["Se", "2e", 0.9037, 0.25, 0.077], ["Se", "2e", 0.9153, 0.25, 0.6377], ["Se", "4f", 0.4905, 0.5115, 0.757]], "relaxed_in": "r²SCAN+rVV10", "starting_structure": "a calculated one from the Alexandria database"}, "values": {"electron_mass_mₑ": 1.2, "electron_masses_by_direction_mₑ": {"along b": 0.63, "at 4° from [10−1]": 1.4, "at 18° from [101]": 3.5}, "electron_density_of_states_mass_mₑ": 1.5, "effective_density_of_conduction_states_at_300_K_per_cm3": 4.4e+19, "conduction_bottom_at": "Γ", "distance_to_the_next_conduction_band_eV": 0.29, "hole_mass_mₑ": 1.0, "hole_masses_by_direction_mₑ": {"along b": 0.44, "at 6° from [10−1]": 2.0, "at 8° from [101]": 6.7}, "hole_density_of_states_mass_mₑ": 3.2, "effective_density_of_valence_states_at_300_K_per_cm3": 1.4e+20, "valence_top_at": "near k = (0.34, 0, 0.17)", "distance_to_the_next_valence_band_eV": 0.01}, "ground_state": {"method": "r²SCAN+rVV10", "program": "dft", "energy_above_hull_meV_per_atom": 21, "magnetic_order": "none"}, "run_times": {"this_property": ["r²SCAN+rVV10 single point with band energies, 6 runs (14 atoms, 24 k-points): from 11 s (bands at 40 k-points) to 69 s (bands at 320 k-points) on 16 vCPUs (Intel Xeon), summing to 3.7 min.", "r²SCAN+rVV10 single point with band energies (14 atoms, 24 k-points, bands at 1 k-point): 14 s on 4 vCPUs (Intel Xeon).", "BoltzTraP2, band interpolation and Boltzmann transport (14 atoms, 7 bands, 710 irreducible k-points): 17 s on 4 vCPUs (Intel Xeon).", "Together these used 61 vCPU-minutes."]}}